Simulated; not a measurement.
{"formula": "YTa3N6", "space_group": "P2_1/m", "property": "point defect", "of": {"defect": "N vacancy", "site": ["N", "2e", 0.4719, 0.25, 0.0956]}, "method": {"name": "r²SCAN supercell at one k-point, searched from several starting structures in PBEsol, corrected for its size, and set against HSE06's band edges", "program": "VASP 6.6.1, with our DFT code for the band edges and the permittivity, and pydefect 0.10.1 for the correction", "known_error": "Seven anion vacancies' levels were 0.6 eV from measured ones on average; formation energies were 0.5 eV off for Schottky and Frenkel pairs, nearly all in halides, and a like calculation of neutral oxygen vacancies was 0.8 eV off."}, "caution": "Some of these results are doubtful; see the notes after them.", "structure": {"cell": {"a": 8.531, "b": 3.151, "c": 8.862, "beta": 107.64}, "sites": [["Y", "2e", 0.0761, 0.25, 0.1959], ["Ta", "2e", 0.1641, 0.25, 0.5853], ["Ta", "2e", 0.4849, 0.25, 0.3273], ["Ta", "2e", 0.6807, 0.25, 0.0098], ["N", "2e", 0.1389, 0.25, 0.9496], ["N", "2e", 0.3866, 0.25, 0.5332], ["N", "2e", 0.4719, 0.25, 0.0956], ["N", "2e", 0.6928, 0.25, 0.767], ["N", "2e", 0.7542, 0.25, 0.2732], ["N", "2e", 0.9259, 0.25, 0.5918]], "relaxed_in": "r²SCAN", "starting_structure": "a calculated one from the Alexandria database"}, "values": {"host_band_gap_eV": 1.29, "stable_charges": [3, 2, 1, 0], "further_charges_may_be_stable": true, "transition_levels": [{"charges": "+3/+2", "above_valence_band_eV": 1.28, "below_conduction_band_eV": 0.01, "kind": "shallow donor"}, {"charges": "+2/+1", "above_valence_band_eV": 1.29, "below_conduction_band_eV": 0.0, "kind": "shallow donor"}, {"charges": "+1/0", "above_valence_band_eV": 1.29, "below_conduction_band_eV": 0.0, "kind": "shallow donor"}], "formation_energy_with_fermi_level_at_valence_band_top_eV": {"+3": -3.53, "+2": -2.24, "+1": -0.95, "0": 0.34}, "formation_energy_with_fermi_level_in_mid_gap_eV": -1.59, "growth_for_these_energies": {"chemical_potentials_from_elements_at_0_K_eV": {"N": 0.0}, "in_equilibrium_with": ["the phases into which the crystal would decompose, in its place"]}}, "ground_state": {"method": "r²SCAN", "program": "our DFT code", "energy_above_hull_meV_per_atom": 58, "magnetic_order": "none"}, "notes_on_the_results": {"notes": ["Charges from +3 to +1 were calculated, in a supercell of 80 atoms whose images lie 10.3 Å apart. There, at one mean-value k-point, away from Γ, VASP relaxed seven defect structures with PBEsol, and then, with r²SCAN, the best at each charge that the defect held. A relaxation stops, often at its first step in the second functional, once it is predicted to gain under 4 meV more in the first or 8 meV in the second, and that gain is counted. One that runs out of steps may have up to 50 meV left. The size correction (after Kumagai and Oba) uses a static permittivity taken as 55 to over 200 by axis. In our DFT code's perturbation theory with r²SCAN a polar vibration is too near zero in frequency to fix the permittivity, and that vibration is taken as real and very soft. Of three sites it is on the one that is lowest at a charge of +3, by 1.30 and 1.80 eV in PBEsol. Its other charges were started only there, and on another site its levels may differ. Of the six sites that N has, only three were calculated.", "Aligned by the mean electrostatic potential, HSE06's valence-band top lies 0.39 eV below r²SCAN's, and its conduction-band bottom 0.07 eV above r²SCAN's, whose gap is 0.84 eV with the supercell's settings. These values leave out spin–orbit coupling, which narrows the ground state's gap by 0.02 eV. Unless it is said below, a deep level stays put while those edges move, so its depth changes by that edge's shift.", "The level (+3/+2) is shallow: no deeper state of its electron was found by a search that began in PBEsol, and a hydrogen-like model with a calculated band mass of 0.71 free-electron masses binds it by under 0.01 eV. The level (+2/+1) is shallow: no deeper state of its electron was found by a search that began in PBEsol, and a hydrogen-like model with a calculated band mass of 0.71 free-electron masses binds it by under 0.01 eV. The level (+1/0) is shallow: no supercell had that charge, and a hydrogen-like model with a calculated band mass of 0.71 free-electron masses binds it by under 0.01 eV.", "At a charge of +3, its 4 nearest Ta (at first 2.02 to 2.14 Å away) move about 0.2 Å outwards, and its 3 nearest N (at first 2.46 Å away) move about 0.3 Å inwards.", "By these energies the crystal can't form from N₂ at 1000 K and 1 bar (−1.03 eV for N), so, of the growths that its competing phases allow, the one that needs the least of that gas is taken, whether or not it is the best. These energies put the crystal 58 meV per atom above its competing phases of other formulas, so it is taken as level with them, which narrows the chemical potentials' range or fixes them.", "No run was made at a charge of 0, so a deeper state there isn't ruled out. No run was made at a negative charge, since the search stops where PBEsol shows no level of the defect's own for more electrons, so such a state isn't ruled out.", "With the Fermi level less than 1.18 eV above the valence-band top its energy is below zero, so it would form until it had pushed the Fermi level back. No growth is in equilibrium with so unstable a crystal. Its own atoms' chemical potentials are on average 0.06 eV higher than those that are used, and one element's may be many times that, which would shift the formation energies, but not the levels.", "The remaining notes are on the crystal's structure and ground state.", "At its size, the gap in r²SCAN is typically 20 to 40% too narrow, by our tests, and can be under half the real one."]}, "run_times": {"this_property": ["Our DFT code, HSE06 single point with band energies (20 atoms, 70 k-points, bands at 1 k-point): 2.0 min on 16 vCPUs (AMD EPYC).", "Our DFT code, HSE06 single point (20 atoms, 70 k-points): 1.9 min on 16 vCPUs (AMD EPYC).", "Our DFT code, r²SCAN single point with band energies (20 atoms, 108 k-points, bands at 4 k-points): 17 s on 4 vCPUs (AMD EPYC).", "Our DFT code, r²SCAN DFPT Γ-point phonons, permittivity and Born charges with their ground state (20 atoms, 90 k-points, further k-points of its own for the field's response): 2.9 min on 16 vCPUs (AMD EPYC).", "Our DFT code, r²SCAN DFPT Γ-point phonons with their ground state (20 atoms, 384 k-points): 2.7 min on 16 vCPUs (AMD EPYC).", "pydefect, finite-size charge corrections, 8 runs: 2 to 3 s each on 4 vCPUs, summing to 21 s.", "Its runs, timed or not, include those on the perfect crystal, and any on an element, but not those behind its hull of competing phases."]}}